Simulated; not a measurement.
{"reaction": "Si(NMe2)3(OMe) → SiH(NMe2)3 + HCHO", "what": "β-Hydride elimination from OMe in tris(dimethylamino)(methoxy)silane, in the gas", "ligands": {"NMe2": "dimethylamido", "OMe": "methoxo"}, "about": "Each species is calculated as one uncharged molecule in vacuum, in its lowest form found, whatever its form in a real solid, liquid or vapour. Molecules are chosen to fill series, and some have never been made.", "series": ["β-Hydride elimination from OMe in M(NMe2)3(OMe), in the gas", "β-Hydride elimination from X in Si(NMe2)3X, in the gas", "β-Hydride elimination from OMe in Si(OMe)Z3, in the gas"], "method": {"program": "The DFT code, in Gaussian basis sets, with all electrons and scalar relativity (X2C).", "structures": "Shapes, conformers and spins were searched with the learned potential OrbMol-v2. The lowest few of each spin were then relaxed in PBE0-D3(BJ), which also gave the harmonic vibrations. That used x2c-TZVPPall on C and H, and the energies' basis on other atoms.", "energies": "Single points on those structures, each with a search for lower electronic states, in x2c-TZVPPall (quadruple zeta from K on) with added diffuse functions, and with no counterpoise correction. Open shells are unrestricted, and so is a singlet where that lowers it. Each species has the spin that is lowest in ωB97M-V, which is the main method. ωB97M(2) is a double hybrid.", "CCSD(T)": "On restricted Hartree–Fock orbitals, in x2c-TZVPPall, plus MP2's change on going to x2c-QZVPPall with added diffuse functions. Hf to Hg instead have cc-pwCVTZ-PP and cc-pwCVQZ-PP, with core potentials. The valence is correlated, with any shells just under it, and the rest is frozen. It isn't extrapolated to a complete basis.", "thermal_terms": "An ideal gas at 1 bar, of rigid rotors with PBE0-D3(BJ)'s unscaled harmonic vibrations. The entropy of modes under about 100 cm⁻¹ is damped by Grimme's formula. Only one conformer counts, so entropies and free energies of floppy molecules are rough. All the methods share these terms, and the spin–orbit shift.", "charges_and_bond_orders": "Intrinsic charges and spin populations come from the DFT code's own form of intrinsic atomic orbitals, and bond orders are Wiberg–Mayer indices in similar orbitals.", "spin_orbit_coupling": "Only degenerate radicals' first-order lowering is counted, from their PBE0 orbitals, or for a free atom from the DFT code's built-in PBE atom."}, "check_against_measurements": "This kind of step is unchecked, as the check had no such case. On 16 measured enthalpies of reductive elimination (of H2, CH4, SiH4 or a halogen, mostly from groups 13 and 14), ωB97M-V is off by a mean of 11 kJ/mol (3.7%), and passes the marks that were set beforehand.", "check_of_the_search": "Of 139 random reactions that were searched again, with 2.5 times the effort and other random starts, 0 of 263 species and 2 of 32 saddles came out over 4 kJ/mol lower. The largest fall in a barrier was 41 kJ/mol (13%). The reaction enthalpies moved by a mean of 0.1 kJ/mol (0.04%). That leaves out 1 whose repeat hadn't ended.", "products_less_reactants": {"enthalpy_at_298_K_kJ_per_mol": {"ωB97M-V": 207.6, "PBE0-D3(BJ)": 209.5, "r²SCAN-D4": 211.1, "ωB97M(2)": 202.7, "CCSD(T)": 204.2}, "agreement": "The 5 values agree on its sign. They span 8 kJ/mol, or 4% of ωB97M-V's.", "its_parts_kJ_per_mol": {"ωB97M-V electronic energy": 225.9, "spin–orbit shift": 0.0, "PBE0-D3(BJ) zero-point energy": -20.4, "heating to 298 K": 2.1}, "PBE0-D3(BJ)_entropy_at_298_K_J_per_mol_K": 158, "ωB97M-V_Gibbs_energy_at_1_bar_kJ_per_mol": {"298 K": 161, "500 K": 128, "700 K": 95}, "D3(BJ)_dispersion's_part_of_PBE0's_value_kJ_per_mol": 13.5}, "barrier": {"path": "One step, in the reactant's spin, in which a hydrogen moves from the ligand's β carbon to the centre, through a four-membered ring. No other mechanism was searched, and one may be faster.", "search": "It's the lowest found in 40 tries with the learned potential OrbMol-v2, refined in PBE0-D3(BJ). Only the potential's own saddle, which lies close by, was followed downhill to both sides.", "check_against_measurements": "This reaction counts as unchecked, as the check had too few cases like it. A check on 9 measured activation energies (of β-hydride elimination from alkyls of B, Al and Ga, and of the decay of SiH4, Si2H6 and GeH4) missed its marks, as only 5 gave a saddle in PBE0. With ωB97M-V added for such saddles, 9 of the same cases give one, and ωB97M-V is off by a mean of 10 kJ/mol (6.3%), and most on Si2H6, whose saddle lies under its products. Its changes between like molecules are 83% off, and too few are clear for a verdict.", "from_the_separate_reactants_to_the_saddle_without_tunnelling": {"enthalpy_at_298_K_kJ_per_mol": {"ωB97M-V": 312.5, "PBE0-D3(BJ)": 299.8, "r²SCAN-D4": 293.6, "ωB97M(2)": 313.1, "CCSD(T)": 316.9}, "agreement": "The 5 values agree on its sign. They span 23 kJ/mol, or 7% of ωB97M-V's.", "its_parts_kJ_per_mol": {"ωB97M-V electronic energy": 325.9, "spin–orbit shift": 0.0, "PBE0-D3(BJ) zero-point energy": -11.0, "heating to 298 K": -2.5}, "PBE0-D3(BJ)_entropy_at_298_K_J_per_mol_K": -19, "ωB97M-V_Gibbs_energy_at_1_bar_kJ_per_mol": {"298 K": 318, "500 K": 321, "700 K": 323}, "D3(BJ)_dispersion's_part_of_PBE0's_value_kJ_per_mol": -2.5}, "saddle_in_PBE0-D3(BJ)": {"imaginary_wavenumber_cm⁻¹": 378, "breaking": [{"bond": "C–H", "length_Å": 1.356, "order": 0.48}, {"bond": "Si–O", "length_Å": 2.332, "order": 0.15}], "forming": [{"bond": "Si–H", "length_Å": 1.642, "order": 0.33}], "moving_hydrogen's_intrinsic_charge_e": -0.06, "centre's_intrinsic_charge_e": 1.46, "atoms_Å": "Si 0.000 0.000 0.000; C 1.869 2.062 -0.057; N 1.243 0.988 0.675; C 1.552 1.010 2.080; H 1.620 1.992 -1.114; H 1.548 3.049 0.308; H 2.962 2.019 0.043; H 2.635 0.951 2.246; H 1.090 0.164 2.593; H 1.196 1.928 2.572; C -2.827 0.228 -0.113; N -1.518 0.712 0.273; C -1.613 1.989 0.949; H -2.751 -0.759 -0.555; H -3.300 0.924 -0.818; H -3.481 0.160 0.766; H -2.218 1.903 1.861; H -0.631 2.366 1.222; H -2.096 2.733 0.304; C -0.438 -0.594 -2.639; N 0.509 -0.320 -1.584; C 1.799 -0.928 -1.812; H -0.656 -1.663 -2.723; H -0.035 -0.236 -3.593; H -1.376 -0.072 -2.453; H 2.482 -0.688 -0.996; H 1.724 -2.020 -1.894; H 2.236 -0.551 -2.744; C -0.504 -2.148 0.910; O -1.089 -2.050 -0.220; H 0.400 -1.155 1.096; H 0.247 -2.946 1.071; H -1.067 -1.934 1.840"}}, "rates": {"method": "Transition-state theory for this one path, with no tunnelling or recrossing. It's capped where the step or its reverse would outrun the collisions of hard spheres 5 Å across. It's the forward rate alone, in the high-pressure limit, so a small molecule at a reactor's pressure can be far slower, and a surface far faster. The rates aren't checked against measurements, and an error of 10 kJ/mol changes one 8-fold at 300 °C. The methods share their entropies, whose error can be tenfold too, and isn't in the spread.", "200 °C": {"log10_of_the_rate_per_s": {"ωB97M-V": -22.4, "PBE0-D3(BJ)": -21.0, "r²SCAN-D4": -20.3, "ωB97M(2)": -22.4, "CCSD(T)": -22.9}, "spread_across_methods_in_powers_of_ten": 2.6, "in_ωB97M-V": {"set_by": "the saddle", "ΔH_kJ_per_mol": 312, "log10_of_the_prefactor_of_exp(−ΔH/RT)_per_s": 12.0}}, "300 °C": {"log10_of_the_rate_per_s": {"ωB97M-V": -16.2, "PBE0-D3(BJ)": -15.1, "r²SCAN-D4": -14.5, "ωB97M(2)": -16.3, "CCSD(T)": -16.6}, "spread_across_methods_in_powers_of_ten": 2.1, "in_ωB97M-V": {"set_by": "the saddle", "ΔH_kJ_per_mol": 311, "log10_of_the_prefactor_of_exp(−ΔH/RT)_per_s": 12.1}}, "400 °C": {"log10_of_the_rate_per_s": {"ωB97M-V": -11.9, "PBE0-D3(BJ)": -10.9, "r²SCAN-D4": -10.4, "ωB97M(2)": -12.0, "CCSD(T)": -12.3}, "spread_across_methods_in_powers_of_ten": 1.8, "in_ωB97M-V": {"set_by": "the saddle", "ΔH_kJ_per_mol": 311, "log10_of_the_prefactor_of_exp(−ΔH/RT)_per_s": 12.2}}}, "species": [{"species": "Si(NMe2)3(OMe)", "name": "tris(dimethylamino)(methoxy)silane", "formula": "C7H21N3OSi", "spin": "singlet", "starts_relaxed": {"by the learned potential": 32, "by DFT, until clearly higher": 2}, "in_PBE0-D3(BJ)": {"bonds_to_the_centre": [{"ligand": "NMe2", "count": 3, "distances_Å": {"Si–N": 1.715}, "bond_order": 0.82, "relaxed_force_constant_N_per_m": 427, "ligand's_intrinsic_charge_e": -0.37}, {"ligand": "OMe", "count": 1, "distances_Å": {"Si–O": 1.649}, "bond_order": 0.73, "relaxed_force_constant_N_per_m": 435, "ligand's_intrinsic_charge_e": -0.47}], "angles_degrees": {"N–Si–N": [106, 111, 115], "N–Si–O": [103, 108, 114]}, "centre's_charge_e": {"intrinsic": 1.57, "Bader": 3.18}, "dipole_moment_D": 0.96, "highest_filled_level_eV": -5.95, "orbital_gap_eV": 5.69, "zero_point_energy_kJ_per_mol": 766.9, "entropy_at_298_K_J_per_mol_K": 553, "strongest_harmonic_infrared_bands_[cm⁻¹,km/mol]": [[1028, 406], [1149, 179], [2969, 202], [2982, 274], [3012, 262]], "atoms_Å": "Si 0.000 0.000 0.000; C 2.344 1.478 0.043; N 1.110 1.111 0.690; C 1.025 1.575 2.051; H 2.351 1.125 -0.988; H 2.472 2.568 0.028; H 3.220 1.053 0.552; H 1.844 1.183 2.670; H 0.082 1.264 2.503; H 1.077 2.671 2.102; C -2.687 -0.358 0.418; N -1.556 0.536 0.473; C -1.937 1.919 0.593; H -2.351 -1.391 0.325; H -3.343 -0.138 -0.435; H -3.295 -0.278 1.328; H -2.477 2.102 1.532; H -1.056 2.561 0.579; H -2.598 2.234 -0.227; C -0.205 0.920 -2.564; N 0.228 -0.136 -1.687; C 1.075 -1.111 -2.324; H -0.741 0.515 -3.431; H 0.636 1.517 -2.948; H -0.883 1.598 -2.043; H 1.341 -1.896 -1.619; H 0.560 -1.577 -3.174; H 2.003 -0.664 -2.712; C 0.331 -1.875 1.876; O 0.180 -1.555 0.518; H 1.232 -1.420 2.300; H 0.417 -2.959 1.969; H -0.532 -1.546 2.467"}}, {"species": "SiH(NMe2)3", "name": "tris(dimethylamino)silane (3DMAS)", "formula": "C6H19N3Si", "spin": "singlet", "starts_relaxed": {"by the learned potential": 32, "by DFT, until clearly higher": 3}, "in_PBE0-D3(BJ)": {"bonds_to_the_centre": [{"ligand": "H", "count": 1, "distances_Å": {"Si–H": 1.49}, "bond_order": 0.85, "relaxed_force_constant_N_per_m": 272, "ligand's_intrinsic_charge_e": -0.19}, {"ligand": "NMe2", "count": 3, "distances_Å": {"Si–N": 1.72}, "bond_order": 0.83, "relaxed_force_constant_N_per_m": 409, "ligand's_intrinsic_charge_e": -0.37}], "angles_degrees": {"H–Si–N": [104, 118], "N–Si–N": [106, 120]}, "centre's_charge_e": {"intrinsic": 1.27, "Bader": 3.05}, "dipole_moment_D": 0.65, "highest_filled_level_eV": -5.84, "orbital_gap_eV": 5.58, "zero_point_energy_kJ_per_mol": 676.4, "entropy_at_298_K_J_per_mol_K": 493, "strongest_harmonic_infrared_bands_[cm⁻¹,km/mol]": [[1024, 388], [1248, 169], [1331, 208], [2979, 543], [3016, 316]], "atoms_Å": "Si 0.000 0.000 0.000; H -1.024 0.821 -0.705; C -0.105 -2.627 0.868; N -0.744 -1.541 0.170; C -1.816 -1.969 -0.690; H -0.821 -3.164 1.503; H 0.692 -2.250 1.511; H 0.335 -3.361 0.178; H -1.476 -2.673 -1.464; H -2.604 -2.472 -0.115; H -2.267 -1.111 -1.192; C 1.424 1.523 1.830; N 0.462 0.478 1.583; C -0.320 0.158 2.751; H 0.942 2.440 2.196; H 2.155 1.215 2.589; H 1.965 1.768 0.916; H -1.063 -0.602 2.516; H -0.846 1.041 3.141; H 0.318 -0.223 3.560; C 1.340 0.556 -2.359; N 1.406 0.160 -0.977; C 2.662 -0.445 -0.613; H 2.116 1.296 -2.594; H 1.482 -0.294 -3.043; H 0.372 1.007 -2.580; H 2.868 -1.353 -1.198; H 3.498 0.248 -0.779; H 2.662 -0.717 0.443"}}, {"species": "HCHO", "name": "formaldehyde", "formula": "CH2O", "smiles": "C=O", "spin": "singlet"}], "run_times": ["search over shapes, conformers and spins, with the learned potential OrbMol-v2, 3 runs (4 to 33 atoms): 12 to 184 s each on 4 vCPUs (AMD EPYC, Intel Xeon).", "PBE0-D3(BJ) relaxations and vibrations, in the DFT code, 2 runs (29 to 33 atoms): 75 to 207 s each on 16 vCPUs (AMD EPYC).", "single points in four functionals, with PBE0's charges and bond orders, in the DFT code, 3 runs (29 to 33 atoms): 69 to 230 s each on 16 vCPUs (AMD EPYC).", "PBE0-D3(BJ) relaxations and vibrations, in the DFT code (4 atoms): 8 s on 4 vCPUs (AMD EPYC).", "single points in four functionals, with PBE0's charges and bond orders, in the DFT code (4 atoms): 11 s on 4 vCPUs (AMD EPYC).", "CCSD(T) in a triple-zeta basis, and MP2 in a quadruple-zeta one, in the DFT code, 3 runs (29 to 33 atoms): 32 to 63 s each on one H200.", "CCSD(T) in a triple-zeta basis, and MP2 in a quadruple-zeta one, in the DFT code (4 atoms): 4 s on 4 vCPUs (AMD EPYC).", "search for the saddle point, with the learned potential OrbMol-v2 (33 atoms): 1,618 s on 4 vCPUs (AMD EPYC).", "PBE0-D3(BJ) saddle search and vibrations, in the DFT code (33 atoms): 179 s on 16 vCPUs (AMD EPYC)."]}